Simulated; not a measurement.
{"formula": "Ca2FeTaO6", "space_group": "P2_1/m", "property": "refractive index and optical absorption", "method": {"name": "r²SCAN+U by independent particles, moved to HSE06's gap, without excitons, local fields, phonons or spin–orbit coupling", "program": "dft", "known_error": "We have no test on magnets, and in our tests on 54 other crystals with direct gaps over 1.2 eV, it missed the refractive index measured below the gap by 3% on average."}, "notes": ["In a magnet one shift for all transitions is crude, and those within an ion's own shell, which colour many such crystals, are missing.", "The onsets share the error of HSE06's gap. In our tests on 44 magnetic insulators of 3d metals, HSE06 missed the measured gap, mostly an edge of absorption, by 0.7 eV on average, and was usually too wide.", "The remaining notes are on the crystal's structure and ground state.", "In our tests on oxides, the gap in r²SCAN with a U missed measured ones by 0.5 eV on average, and was about as often too wide as too narrow.", "r²SCAN+U can choose the wrong magnetic order, or give one to a crystal that really has none."], "values": {"refractive_index_at_long_wavelengths": 2.11, "electronic_permittivity": 4.44, "refractive_index_at_589_nm": 2.18, "refractive_index_at_589_nm_by_polarisation": {"at 21° from a": 2.17, "at 21° from c": 2.18, "along b": 2.19}, "birefringence_at_long_wavelengths": 0.008, "birefringence_at_589_nm": 0.018, "abbe_number": 21, "onset_of_direct_absorption_at_1_per_μm_eV": 3.78, "onset_above_band_gap_eV": 0.34, "onset_of_direct_absorption_at_10_per_μm_eV": 4.43, "direct_absorption_at_589_nm_per_μm": 0, "efficiency_of_an_ideal_solar_cell_0.5_μm_thick_by_direct_absorption_percent": 0.5}, "structure": {"cell": {"a": 5.433, "b": 7.72, "c": 5.597, "beta": 90.21}, "sites": [["Ca", "2e", 0.0126, 0.25, 0.4364], ["Ca", "2e", 0.493, 0.25, 0.9589], ["Fe", "2a", 0, 0, 0], ["Ta", "2d", 0.5, 0, 0.5], ["O", "2e", 0.5922, 0.25, 0.5283], ["O", "2e", 0.9132, 0.25, 0.0272], ["O", "4f", 0.2084, 0.0456, 0.6972], ["O", "4f", 0.3042, 0.0476, 0.2104]], "relaxed_in": "r²SCAN+U (U = 2.5 eV on Fe)", "starting_structure": "a calculated one from the Materials Project"}, "ground_state": {"method": "r²SCAN+U", "program": "dft", "energy_above_hull_meV_per_atom": 16, "magnetic_order": "antiferromagnetic"}, "notes_on_the_results": {"notes": ["Every transition is moved up by 0.98 eV, which makes the least direct gap 3.51 eV, as in HSE06. The band gap in HSE06 is 3.44 eV, and without phonons nothing is absorbed between the two.", "The transition across r²SCAN+U's least direct gap is weak: its Kane energy 2|p|²/m is 0.01 eV, as a mean over polarisations. Several states lie at each end, and the Kane energy is summed over those at one end. The first transition at that point whose mean Kane energy is 1 eV or more lies 1.30 eV higher.", "The polarisations' onsets lie close together: their spread, from where one reaches 1 per μm to where all do, is 0.05 eV.", "Up to 11 eV, the mean ε₂, smoothed by 0.1 eV, has peaks of 0.90 at 4.0 eV, 4.7 at 4.9 eV, 4.8 at 7.2 eV and 4.2 at 10.0 eV.", "The mean indices, the absorption, its onsets and the efficiency are from n and k averaged over the three principal polarisations, whose permittivities are the eigenvalues of the complex tensor. The electronic permittivity is the mean of those eigenvalues in the static limit, and so needn't be the mean index squared.", "The remaining notes are on the crystal's structure and ground state.", "The crystal lies 16 meV per atom above another structure of this formula, one built by analogy with a form of Sr₂FeTaO₆, in space group P2_1/c."]}, "run_times": {"this_property": ["HSE06 single point with band energies (40 atoms, 16 k-points, bands at 4 k-points, spin-polarised): 73 s on 32 vCPUs (Intel Xeon).", "r²SCAN+U single point with independent-particle optics (40 atoms, 105 k-points, 357 bands, k·p interpolation between the k-points, spin-polarised): 3.3 min on 16 vCPUs (AMD EPYC).", "r²SCAN+U single point with independent-particle optics (40 atoms, 105 k-points, 1 k-point for the optics, 139 empty bands, spin-polarised): 87 s on 16 vCPUs (AMD EPYC).", "Together these used 1.9 vCPU-hours."]}}